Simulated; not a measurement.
{"formula": "Gd3Ru4Si12", "space_group": "Cmce", "property": "Bader charges", "method": {"name": "r²SCAN, with Bader's analysis of the density", "program": "our DFT code", "known_error": "In our tests on over 100 crystals, our DFT code's and VASP's mean charges of an element differed by 0.01 e in the median, and by about 0.3 e at most, in perchlorates, where our DFT code's match a calculation with all the electrons."}, "notes": ["Sites are numbered by element in the order of the structure's list, and are given only where an element's atoms differ by 0.05 e or more.", "A Bader charge is not an oxidation state: in a salt it's usually smaller, and in an alloy it also counts how the atoms share the space.", "Our own script averages the atoms' charges, and gives any maximum of the density on a bond between two like atoms of a non-metal or metalloid to those atoms.", "Electrons between the atoms, as in an electride, count as an atom's unless the density has a maximum there.", "The remaining notes are on the crystal's structure and ground state.", "r²SCAN can choose the wrong magnetic order in a metal."], "caution": "The crystal's structure or ground state is in some doubt; see the notes after the results.", "values": {"mean_charges_e": {"Gd": 1.59, "Ru": -1.06, "Si": -0.04}, "charges_of_unlike_sites_e": {"Ru1": -1.23, "Ru2": -0.9, "Si1": -0.42, "Si2": 0.25, "Si3": -0.02, "Si4": -0.02}, "mean_basin_volumes_Å3": {"Gd": 16.1, "Ru": 18.8, "Si": 15.2}}, "structure": {"cell": {"a": 18.483, "b": 8.14, "c": 8.142}, "sites": [["Gd", "4a", 0, 0, 0], ["Gd", "8e", 0.25, 0.2467, 0.25], ["Ru", "8d", 0.1685, 0, 0], ["Ru", "8f", 0, 0.1266, 0.6267], ["Si", "8d", 0.2944, 0, 0], ["Si", "8f", 0, 0.1658, 0.3343], ["Si", "16g", 0.1171, 0.0044, 0.7268], ["Si", "16g", 0.1171, 0.2269, 0.5052]], "relaxed_in": "r²SCAN", "starting_structure": "a calculated one from the Open Quantum Materials Database"}, "ground_state": {"method": "r²SCAN", "program": "our DFT code", "energy_above_hull_meV_per_atom": 10, "magnetic_order": "antiferromagnetic", "kind_of_order_is_decided_in_this_method": false}, "notes_on_the_results": {"notes": ["The remaining notes are on the crystal's structure and ground state.", "The magnetic order is undecided, since the lowest states are too close to rank with confidence."]}, "run_times": {"this_property": ["Our DFT code, r²SCAN single point with Bader charges (76 atoms, 72 k-points, spin-polarised): 24 min on 16 vCPUs (AMD EPYC)."]}}